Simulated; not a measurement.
{"formula": "ICl", "space_group": "P2_1/c", "property": "refractive index and optical absorption", "method": {"name": "r²SCAN+rVV10 by independent particles, moved to HSE06's gap, without excitons, local fields, phonons or spin–orbit coupling", "program": "dft", "known_error": "In our tests on 54 crystals with direct gaps over 1.2 eV, it missed the refractive index measured below the gap by 3% on average, while Abbe numbers were about a quarter too high, and absorption near the edge was often only half the measured."}, "notes": ["Local fields would lower the index and the absorption most for light polarised perpendicular to its chains. If p, d or f levels of I form a band edge, spin–orbit coupling mixes them, which can brighten a weak or forbidden transition, though not one that parity forbids.", "The onsets share the error of HSE06's gap. In our tests on 150 semiconductors to which it gave 1 to 4 eV, HSE06 missed the measured gap by 0.3 eV on average, and was up to about 1 eV too narrow in ionic ones.", "Coordinates of k are in the reciprocal axes of the conventional cell.", "The remaining notes are on the crystal's structure and ground state.", "The gap of a halide in r²SCAN+rVV10 is typically 25 to 35% too narrow, by our tests."], "caution": "Some of these results are doubtful; see the notes after them.", "values": {"refractive_index_at_long_wavelengths": 2.4, "electronic_permittivity": 5.75, "refractive_index_at_589_nm": 2.66, "refractive_index_at_589_nm_by_polarisation": {"at 21° from c": 1.81, "along b": 2.74, "at 20° from a": 3.23}, "birefringence_at_long_wavelengths": 1.082, "birefringence_at_589_nm": 1.423, "abbe_number": null, "onset_of_direct_absorption_at_1_per_μm_eV": 2.53, "onset_above_band_gap_eV": 0.21, "onset_of_direct_absorption_at_10_per_μm_eV": 3.08, "direct_absorption_at_589_nm_per_μm": 0, "efficiency_of_an_ideal_solar_cell_0.5_μm_thick_by_direct_absorption_percent": 11.0}, "structure": {"cell": {"a": 8.884, "b": 8.109, "c": 7.385, "beta": 91.13}, "sites": [["I", "4e", 0.0254, 0.1176, 0.2571], ["I", "4e", 0.3116, 0.0218, 0.1151], ["Cl", "4e", 0.2347, 0.6942, 0.1214], ["Cl", "4e", 0.4015, 0.1979, 0.5963]], "relaxed_in": "r²SCAN+rVV10", "starting_structure": "a calculated one from the Materials Project"}, "ground_state": {"method": "r²SCAN+rVV10", "program": "dft", "energy_above_hull_meV_per_atom": 0, "magnetic_order": "none"}, "notes_on_the_results": {"notes": ["Every transition is moved up by 0.76 eV, which makes the least direct gap 2.46 eV, as in HSE06. The band gap in HSE06 is 2.31 eV, and without phonons nothing is absorbed between the two.", "The transition across r²SCAN+rVV10's least direct gap, at a point near k = (0.47, 0.43, −0.08), is weak: its Kane energy 2|p|²/m is 0.02 eV, as a mean over polarisations. That is summed over the 2 transitions within about 0.03 eV of the lowest. The first transition at that point whose mean Kane energy is 1 eV or more lies 0.76 eV higher.", "The polarisations' onsets lie close together: their spread, from where one reaches 1 per μm to where all do, is 0.02 eV.", "Up to 9 eV, the mean ε₂, smoothed by 0.1 eV, has peaks of 11 at 3.6 eV and 9.3 at 4.8 eV.", "The mean index rises by 0.3632 from 656 to 486 nm, for an Abbe number of 4.6, which doesn't count, since the crystal absorbs at or near those wavelengths.", "Sunlight (AM1.5G) offers 8.7 mA/cm² above the band gap of 2.31 eV, of which a film 500 nm thick on a mirror, with no reflection at its front, absorbs 6.0 by direct transitions. With only the radiative loss of a perfect absorber with that gap, a film's efficiency would be 11.0%.", "Spin–orbit coupling, which is left out, narrows the least direct gap by 0.09 eV, and may move the onsets by as much."]}, "run_times": {"this_property": ["HSE06 single point with band energies (16 atoms, 3×3×3 k-mesh, bands at 11 k-points): 31 s on 32 vCPUs (AMD EPYC).", "r²SCAN+rVV10 single point with independent-particle optics (16 atoms, 36 k-points, 188 bands, k·p interpolation between the k-points): 1.8 min on 4 vCPUs (AMD EPYC).", "r²SCAN+rVV10 single point with independent-particle optics (16 atoms, 36 k-points, 1 k-point for the optics, 32 empty bands): 50 s on 4 vCPUs (AMD EPYC).", "Together these used 27 vCPU-minutes."]}}